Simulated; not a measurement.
{"formula": "La3ScGe2", "space_group": "Immm", "property": "optical response and colour of a metal", "method": {"name": "r²SCAN", "program": "dft", "known_error": "In our tests on 21 metals, its reflectance near 633 nm missed the measured one by 4 percentage points in the median, but by 19 to 28 in copper, TiN and AuAl₂, and in an earlier test by 38 in VN."}, "notes": ["The spectrum is that of independent particles, without local fields or spin–orbit coupling. The free electrons' damping isn't calculated, but taken as 0.1 eV. The transitions between bands are smeared by 0.1 eV, and their lifetimes, which would smooth peaks and dips, are left out.", "A reflectance is a flat surface's at normal incidence, and the colour is that of its mirror reflection in daylight. They and ε are means over polarisations. The film is free-standing and has that mean ε, and the sunlight is AM1.5G. The sphere is far smaller than the wavelength, and a value for a range is a mean over photon energy.", "These are the figures of the magnetic order that is given, and can change much with that order. The plasma energy and colour can be far off if the moments are false. r²SCAN misplaces the f levels of La, so the transitions from or to them are unreliable.", "The lowest plasmon is taken as the first energy at which ε₁ rises through zero with an ε₂ under 2, or under 5 if that zero is sharp. The strongest peak of energy loss can lie far higher. Over 8 eV ε₁ often grazes zero, so the plasmon can be many eV wide, and another zero could have counted. Its energy hasn't been tested against measurement."], "caution": "The crystal's structure or ground state is in some doubt; see the notes after the results.", "structure": {"cell": {"a": 4.397, "b": 4.689, "c": 16.544}, "sites": [["La", "2a", 0, 0, 0], ["La", "4j", 0.5, 0, 0.1803], ["Sc", "2c", 0.5, 0.5, 0], ["Ge", "4j", 0.5, 0, 0.3731]], "relaxed_in": "r²SCAN", "starting_structure": "a calculated one from the Alexandria database"}, "values": {"unscreened_plasma_energy_of_free_electrons_eV": 2.26, "least_unscreened_plasma_energy_over_polarisations_eV": 1.7, "polarisation_of_plasmon_and_onset": "along a", "lowest_plasmon_eV": 13.09, "interband_onset_eV": null, "reflectance_percent": {"450 nm": 44, "550 nm": 46, "633 nm": 51, "650 nm": 51}, "permittivity_at_633_nm": {"ε1": 1.5, "ε2": 18}, "interband_ε2": {"0.5 eV": 38, "0.75 eV": 29, "1 eV": 22, "1.25 eV": 21, "1.5 eV": 21, "2 eV": 18, "3 eV": 13, "5 eV": 7.8}, "colour_CIELAB": {"L*": 74, "a*": 3, "b*": 3, "C*": 5}, "sunlight_absorbed_by_an_opaque_piece_percent": 50, "daylight_through_a_10_nm_film_percent": 30, "width_of_hyperbolic_range_eV": 0.0, "absorption_of_a_small_sphere_in_water_um2_per_um3": {"400 to 700 nm": 17, "700 to 1350 nm": 5.6}, "mean_interband_ε2_from_800_to_2500_nm": 25}, "ground_state": {"method": "r²SCAN", "program": "dft", "energy_above_hull_meV_per_atom": 79, "magnetic_order": "ferromagnetic"}, "notes_on_the_results": {"notes": ["The free electrons' plasma energy is 2.26 eV (2.8 along a, 2.1 along b and 1.7 along c). The plasmon is given for light polarised along a, where the crystal conducts best. That polarisation's ε₁ first rises through zero at 1.09 eV, but with an ε₂ of 17 that is too damped to count as a plasmon. The lowest zero that is sharp, or has little loss, is the plasmon at 13.09 eV.", "For light polarised along a, the ε₂ of the transitions between bands is already over 1 at 0.3 eV, the lowest energy that is looked at, so no onset is given. A clear window, in which it stays under 1 just above the plasmon, is looked for only where the plasmon lies under 5 eV.", "At 633 nm, by axis, ε is 2.3 + 16i along a, 3.2 + 18i along b and −1.1 + 21i along c. Depending on the polarisation, it reflects 48% along a, 50% along b and 55% along c, a contrast of 7 points.", "The absorption of a small sphere of it in water has no strong, clear peak between 0.5 and 5 eV, but rises to 58 μm² per μm³ by 5 eV. The sphere's plasmon needs ε₁ near −3.5 and a small ε₂.", "From 2.81 eV to 4.60 eV, ε₁ is negative for one polarisation and positive for another, and that is the widest of several such stretches. But to count as hyperbolic it has to be larger in size than ε₂ in both, and no such range is 0.05 eV wide. Within that stretch it comes nearest at 3.16 eV, where ε is 2.0 + 12i along a, −1.3 + 12i along b and −1.9 + 12i along c.", "The remaining notes are on the crystal's structure and ground state.", "DFT often gives a metal weak moments that the real one lacks, so this one's may not be real."]}, "run_times": {"this_property": ["r²SCAN single point with independent-particle optics (6 atoms, 512 k-points, 127 bands, k·p interpolation between the k-points, spin-polarised): 5.4 min on 4 vCPUs (Intel Xeon)."]}}